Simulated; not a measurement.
{"formula": "Al5C3N", "space_group": "P6_3mc", "property": "point defect", "of": {"defect": "Si on Al's site", "site": ["Al", "2b", "1/3", "2/3", 0.0846]}, "method": {"name": "HSE06 supercell at one k-point, with the atoms held where r²SCAN left them after a search in PBEsol, and corrected for its size", "program": "VASP 6.6.1, with our DFT code for the band gap and the permittivities, and pydefect 0.10.1 for the correction", "known_error": "Twenty donors' levels were 0.13 eV from measured ones on average, but the eight deeper than 0.1 eV were 0.3 off and the worst 1.2."}, "notes": ["Charges from +1 to −1 were calculated, in a supercell of 126 atoms whose images lie 8.7 Å apart. There, at one mean-value k-point, away from Γ, VASP relaxed ten defect structures with PBEsol, and then, with r²SCAN, the best at each charge that the defect held. A relaxation stops, often at its first step in the second functional, once it is predicted to gain under 4 meV more in the first or 8 meV in the second, and that gain is counted. One that runs out of steps may have up to 50 meV left. The size correction (after Kumagai and Oba) uses a static permittivity of 13.8 to 14.4 by axis. Of three sites it is on the one that is lowest at a charge of +1, by 1.65 and 1.89 eV in PBEsol. Its other charges were started only there, and on another site its levels may differ. Of the five sites that Al has, only three were calculated.", "Only the nearest neighbours are listed, so longer bonds may be left out.", "The remaining notes are on the crystal's structure and ground state.", "A real form can lie above another if it is made at high pressure or temperature. DFT can also misrank two forms, as r²SCAN puts rutile above anatase, and hcp Co above bcc.", "The gap in r²SCAN is typically 20 to 30% too narrow, by our tests."], "caution": "Some of these results are doubtful; see the notes after them.", "structure": {"cell": {"a": 3.289, "c": 21.682}, "sites": [["Al", "2a", 0, 0, 0], ["Al", "2a", 0, 0, 0.1883], ["Al", "2b", "1/3", "2/3", 0.0846], ["Al", "2b", "1/3", "2/3", 0.3028], ["Al", "2b", "1/3", "2/3", 0.8946], ["C", "2a", 0, 0, 0.0985], ["C", "2a", 0, 0, 0.3455], ["C", "2b", "1/3", "2/3", 0.9817], ["N", "2b", "1/3", "2/3", 0.218]], "relaxed_in": "r²SCAN", "starting_structure": "a measured one from the Crystallography Open Database"}, "values": {"host_band_gap_eV": 1.63, "stable_charges": [1, 0], "further_charges_may_be_stable": true, "transition_levels": [{"charges": "+1/0", "above_valence_band_eV": null, "below_conduction_band_eV": null}]}, "ground_state": {"method": "r²SCAN", "program": "our DFT code", "energy_above_hull_meV_per_atom": 55, "magnetic_order": "none"}, "notes_on_the_results": {"notes": ["VASP then ran HSE06 on two of the defect's structures and on the perfect cell, with the atoms held. Those are the states that were stable in r²SCAN or might become so, and the hybrid hasn't tested any other charge. The valence-band top is the perfect cell's highest level, moved by r²SCAN's step from its k-point to the true top, and the gap of 1.6 eV is HSE06's by our DFT code.", "As the Fermi level rises through the gap, the defect's charge goes from +1 to 0. (+1/0) isn't settled: at a charge of 0, not every starting structure settled in the search for a distortion that traps its electron. It isn't known whether the defect can turn negative.", "Counting from the valence-band top, the study from r²SCAN's energies, in the same gap, has (+1/0) not settled.", "At a charge of +1, it has 4 C at 1.84 to 2.06 Å, where Al had 4 C at 1.92 to 2.23 Å.", "In HSE06 some of the charge is in a band at a charge of 0, so that state is left out.", "At a charge of −1 the extra electrons spread widely from each of the search's usual starting structures that settled in PBEsol, whose conduction band lies too low. So four distorted starting structures were relaxed again at a k-point where that band lies 0.91 eV higher. None gave a settled structure with those electrons localised in the gap. A DX centre isn't ruled out.", "These further numbers aren't settled. A state at a charge of 0 isn't counted, since some of the charge is in a band. If it is counted, then by HSE06's own states, at +1 and 0, (+1/0) lies 0.30 eV inside the conduction band. The energy of so spread an electron depends on the cell. At its one k-point, the perfect crystal's lowest empty level lies 0.56 eV above the conduction-band bottom, and the electron gains up to 0.09 eV by exchange with itself.", "The remaining notes are on the crystal's structure and ground state.", "Another structure of this formula, one from the Materials Project in space group P6_3/mmc, lies 9 meV per atom below the crystal."]}, "run_times": {"this_property": ["Our DFT code, r²SCAN single point (18 atoms, 98 k-points): 10 s on 4 vCPUs (AMD EPYC).", "Our DFT code, HSE06 single point (18 atoms, 128 k-points): 36 s on 16 vCPUs (AMD EPYC).", "Our DFT code, r²SCAN single point with band energies (18 atoms, 162 k-points, bands at 4 k-points): 32 s on 4 vCPUs (Intel Xeon).", "Our DFT code, r²SCAN DFPT Γ-point phonons, permittivity and Born charges with their ground state (18 atoms, 128 k-points, further k-points of its own for the field's response): 39 s on 16 vCPUs (AMD EPYC).", "pydefect, finite-size charge corrections, 10 runs: 2 to 4 s each on 4 vCPUs (AMD EPYC), summing to 27 s.", "Its runs, timed or not, include those on the perfect crystal, and the semilocal search for the defect's structures."]}}